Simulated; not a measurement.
{"formula": "Ca4GeN4", "space_group": "P2_1/c", "property": "Bader charges", "method": {"name": "r²SCAN, with Bader's analysis of the density", "program": "our DFT code", "known_error": "In our tests on over 100 crystals, our DFT code's and VASP's mean charges of an element differed by 0.01 e in the median, and by about 0.3 e at most, in perchlorates, where our DFT code's match a calculation with all the electrons."}, "notes": ["A Bader charge is not an oxidation state: in a salt it's usually smaller, and in an alloy it also counts how the atoms share the space.", "Our own script averages the atoms' charges, and gives any maximum of the density on a bond between two like atoms of a non-metal or metalloid to those atoms.", "The remaining notes are on the crystal's structure and ground state.", "The gap in r²SCAN is typically 20 to 30% too narrow, by our tests."], "values": {"mean_charges_e": {"Ca": 1.44, "Ge": 1.78, "N": -1.88}, "mean_basin_volumes_Å3": {"Ca": 13.2, "Ge": 9.8, "N": 18.9}}, "structure": {"cell": {"a": 9.232, "b": 6.027, "c": 11.107, "beta": 116.35}, "sites": [["Ca", "4e", 0.0476, 0.0766, 0.3793], ["Ca", "4e", 0.155, 0.0837, 0.1547], ["Ca", "4e", 0.3533, 0.656, 0.2303], ["Ca", "4e", 0.4222, 0.2443, 0.4557], ["Ge", "4e", 0.2304, 0.6405, 0.4473], ["N", "4e", 0.0884, 0.7466, 0.5144], ["N", "4e", 0.1643, 0.0846, 0.8135], ["N", "4e", 0.3024, 0.612, 0.8839], ["N", "4e", 0.4036, 0.5188, 0.6096]], "relaxed_in": "r²SCAN", "starting_structure": "a measured one from the Crystallography Open Database"}, "ground_state": {"method": "r²SCAN", "program": "our DFT code", "energy_above_hull_meV_per_atom": 0, "magnetic_order": "none"}, "run_times": {"this_property": ["Our DFT code, r²SCAN single point with Bader charges (36 atoms, 72 k-points): 20 s on 16 vCPUs (AMD EPYC)."]}}